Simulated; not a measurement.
{"formula": "SrMg2Zn4", "space_group": "I4/mmm", "property": "electric field gradients and quadrupole couplings", "method": {"name": "r²SCAN", "program": "dft", "known_error": "In our tests on 74 crystals, 83 quadrupole couplings of various elements lay typically 10% from the measured ones, and within 25% four times in five, though small ones can be far off."}, "notes": ["The gradients are for atoms at rest. Vzz is the tensor's principal value of largest size. A coupling is the size of eQVzz/h, for the isotope's tabulated quadrupole moment Q (Stone, IAEA, INDC(NDS)-0833, 2021)."], "caution": "Some of these results are doubtful; see the notes after them.", "structure": {"cell": {"a": 6.975, "c": 5.714}, "sites": [["Sr", "2a", 0, 0, 0], ["Mg", "4d", 0, 0.5, 0.25], ["Zn", "8h", 0.3183, 0.3183, 0]], "relaxed_in": "r²SCAN", "starting_structure": "a calculated one from the Open Quantum Materials Database"}, "values": {"sites": {"Sr": {"Vzz_1e21_V_per_m2": 0.25, "asymmetry": 0.0, "isotope": "87Sr", "quadrupole_coupling_size_MHz": 1.81, "highest_NQR_line_MHz": 0.302}, "Mg": {"Vzz_1e21_V_per_m2": -0.12, "asymmetry": 0.0, "isotope": "25Mg", "quadrupole_coupling_size_MHz": 0.565, "highest_NQR_line_MHz": 0.17}, "Zn": {"Vzz_1e21_V_per_m2": -2.23, "asymmetry": 0.34, "Vzz_axis": "at right angles to c", "isotope": "67Zn", "quadrupole_coupling_size_MHz": 6.57, "highest_NQR_line_MHz": 1.93}}}, "ground_state": {"method": "r²SCAN", "program": "dft", "energy_above_hull_meV_per_atom": 4, "magnetic_order": "none"}, "notes_on_the_results": {"notes": ["At Sr and Mg, a coarser mesh of k-points may change the gradient by up to a quarter, or by 0.04 × 10²¹ V/m² where it is small."]}, "run_times": {"this_property": ["r²SCAN single point with electric field gradients (7 atoms, 2,916 k-points): 11 s on 16 vCPUs (AMD EPYC).", "r²SCAN single point with electric field gradients (7 atoms, 11×11×11 k-mesh): 12 s on 4 vCPUs (AMD EPYC).", "Together these used 3.7 vCPU-minutes."]}}